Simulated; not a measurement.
{"formula": "C4H3N2O3PZn", "space_group": "P2_1/c", "property": "band gap under pressure", "method": {"name": "r²SCAN+rVV10, from cells of slightly less and more volume with the shape and atoms relaxed, at 0 K", "program": "dft", "known_error": "In our tests of r²SCAN on nine mostly stiff crystals without moments, the gap's dE/d ln V was on average 1.0 eV from the measured one and its dE/dP 7 meV per GPa, though a soft crystal's error per GPa can be many times that."}, "notes": ["The remaining notes are on the crystal's structure and ground state.", "The gap in r²SCAN+rVV10 is typically 20 to 30% too narrow, by our tests."], "caution": "Some of these results are doubtful; see the notes after them.", "structure": {"cell": {"a": 7.475, "b": 7.71, "c": 11.61, "beta": 118.67}, "sites": [["Zn", "4e", 0.0365, 0.2264, 0.399], ["C", "4e", 0.3134, 0.7251, 0.375], ["C", "4e", 0.3756, 0.0985, 0.1541], ["C", "4e", 0.4258, 0.5948, 0.2436], ["C", "4e", 0.4872, 0.2238, 0.0219], ["P", "4e", 0.0991, 0.6831, 0.8881], ["O", "4e", 0.0755, 0.1865, 0.7519], ["O", "4e", 0.0707, 0.6999, 0.4836], ["O", "4e", 0.1683, 0.5017, 0.9436], ["N", "4e", 0.2731, 0.664, 0.2572], ["N", "4e", 0.3325, 0.1667, 0.0379], ["H", "4e", 0.2476, 0.0529, 0.165], ["H", "4e", 0.3859, 0.5404, 0.148], ["H", "4e", 0.4486, 0.2253, 0.4258]], "relaxed_in": "r²SCAN+rVV10", "starting_structure": "a measured one from the Crystallography Open Database"}, "values": {"gap_slope_with_pressure_meV_per_GPa": null, "gap_slope_with_log_volume_eV": null, "least_direct_gap_slope_with_log_volume_eV": null, "hydrostatic_bulk_modulus_GPa": 19.6}, "ground_state": {"method": "r²SCAN+rVV10", "program": "dft", "energy_above_hull_meV_per_atom": 222, "band_gap_eV": 2.86, "magnetic_order": "none"}, "notes_on_the_results": {"notes": ["With 2% less and more volume (steps of 0.02 in ln V), and the shape and atoms relaxed, the pressure changes by +0.40 and −0.38 GPa, which is a bulk modulus of 19.6 GPa. Each 1% of volume changes a by 0.15%, b by 0.91% and c by 0.03%, and the angles too.", "The r²SCAN+rVV10 gap changes by −53 meV when squeezed and by +8 meV when stretched. Those make no single slope. The squeezed side alone gives a dE/d ln V of 2.66 eV and the stretched side 0.38, and neither counts as a result.", "The least direct gap changes by −60 meV when squeezed and by −3 meV when stretched. Those make no single slope. The squeezed side alone gives a dE/d ln V of 2.98 eV and the stretched side −0.15, and neither counts as a result.", "The remaining notes are on the crystal's structure and ground state.", "Its volume ends 5% smaller than in the measured structure from which it began."]}, "run_times": {"this_property": ["r²SCAN+rVV10 relaxation in a fixed cell, 7 runs (56 atoms, 60 k-points): from 30 s (4 steps) to 68 s (8 steps) on 16 vCPUs (AMD EPYC), summing to 6.2 min.", "r²SCAN+rVV10 single point with band energies, 3 runs (56 atoms, 18 k-points, bands at 43 k-points): 17 to 19 s each on 16 vCPUs (AMD EPYC), summing to 55 s.", "Together these used 1.9 vCPU-hours."]}}